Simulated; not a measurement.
{"material": "amorphous Sn₄₁Al₃₀Ga₂₉ oxide", "family": "amorphous oxide semiconductors", "design": {"base": "Sn", "second": "Al", "second_percent": 30, "third": "Ga", "third_percent": 29, "fourth": null, "fourth_percent": 0}, "nominal_atomic_percent": {"Al": 11.09, "Ga": 10.72, "O": 63.03, "Sn": 15.16}, "method": "One cell of this glass, which learned potentials quenched from the melt and DFT then relaxed. One cell's values scatter about the glass's. Springs kept the hot anions from pairing. So fast a quench leaves more disorder than a real glass has, and the composition may really crystallise or unmix. VASP then calculated the cells in r²SCAN+rVV10 at one k-point, without spin. A cell counts as relaxed if no force is over 0.15 eV/Å. A learned potential proposes how the ions follow a strain or a field, and directions in which it slides are pinned. That can leave one cell's modulus a fifth too high. The moduli are Voigt's averages, an upper bound. Neighbours are counted within 1.32 times the cation's usual distance to its three nearest anions, and their means are over the cations. The mean bond length averages each kind of bond's median. The formation energy is from the elements' crystals and molecules, whose runs had their own cutoff and k-meshes, with no correction. The electrons' responses are plain r²SCAN's. The spectrum is of independent electrons on a finer mesh, with the empty bands raised by HSE06's shift. Tauc's line is fitted where α is 30,000 to 200,000 per cm, and no gap is given where it ends well below the cells' lowest transitions. The index is at 633 nm, from ε∞ in a finite field, with that spectrum's dispersion.", "check_against_measurements": {"summary": "Against measurements on dense films and bulk glasses of oxides and oxynitrides, this method's mean error, and its root-mean-square error in a change, were: density 1% low and 5% (45 cases); Young's modulus 18% low and 21% (29 cases); index 1% high and 3% (34 cases); dielectric constant κ 3% low and 37% (76 cases); Tauc gap 13% low and 23% (31 cases, and 1 with no value). Over amorphous materials of all sorts, they were 1% high and 2% for 50 bond lengths, and 1% high and 13% for 53 coordination numbers. No formation energy or thermal conductivity was compared.", "properties": {"density": {"bar": "met", "least_change_taken_as_resolved": "12%"}, "Young's modulus": {"bar": "missed, with an error in a change of 21% (23% among films), against a bar of 11% and 64% for predicting no change", "least_change_taken_as_resolved": "26%"}, "refractive index": {"bar": "missed, with an error in a change of 4.1% among films, against a bar of 3.5% and 19% for predicting no change", "least_change_taken_as_resolved": "7%"}, "dielectric constant κ": {"bar": "missed, with an error in a change of 37% (45% among films), against a bar of 15% and 90% for predicting no change", "least_change_taken_as_resolved": "57%"}, "mean bond length": {"bar": "missed, with an error in a change of 2.7% among films, against a bar of 2% and 22% for predicting no change", "least_change_taken_as_resolved": "4%"}, "mean coordination number": {"bar": "missed, with an error in a change of 13% (15% among films), against a bar of 10% and 69% for predicting no change", "least_change_taken_as_resolved": "17%"}}}, "atoms_in_the_cell": {"Al": 11, "Ga": 11, "O": 63, "Sn": 15}, "density_g_per_cm3": 5.529, "youngs_modulus_gpa": 138.501, "mean_coordination": 5.27, "mean_bond_length_angstrom": 1.97, "formation_energy_ev_per_atom": -2.2, "static_dielectric_constant": 12.928, "refractive_index": 1.94, "bulk_modulus_gpa": 132.88, "shear_modulus_gpa": 52.214, "electronic_dielectric_constant": 3.636, "hse06_gap_between_levels_at_gamma_ev": 2.882, "failures": [], "structure_from_the_learned_potential": {"cubic_cell_side_angstrom": 10.515, "positions_angstrom": {"Al": [[5.301, 8.735, 3.134], [10.276, 5.316, 3.162], [6.553, 0.893, 0.687], [6.073, 0.897, 3.974], [0.789, 6.129, 8.289], [4.407, 6.751, 5.123], [0.245, 3.243, 7.834], [1.249, 10.4, 9.399], [4.946, 2.386, 9.462], [6.54, 8.782, 6.002], [3.93, 6.922, 8.341]], "Ga": [[10.117, 4.901, 0.18], [9.831, 1.735, 0.199], [0.404, 2.716, 4.88], [5.708, 4.748, 7.217], [2.851, 1.581, 0.458], [2.948, 1.155, 7.145], [7.676, 2.81, 8.869], [4.693, 6.717, 0.856], [9.705, 8.308, 6.374], [2.393, 4.611, 10.209], [10.243, 8.084, 0.323]], "O": [[0.695, 4.302, 9.247], [7.425, 1.155, 7.94], [10.342, 6.536, 9.758], [9.778, 8.614, 2.321], [5.964, 3.334, 8.345], [9.131, 9.904, 7.182], [9.128, 0.728, 4.346], [4.337, 7.787, 9.932], [4.492, 3.76, 6.204], [1.45, 5.932, 3.25], [7.006, 6.009, 3.742], [7.237, 2.223, 4.665], [10.305, 9.586, 9.763], [2.772, 10.221, 10.28], [8.291, 0.703, 0.008], [1.205, 4.369, 1.203], [9.861, 3.647, 3.673], [6.647, 2.688, 0.019], [7.197, 4.236, 6.057], [4.375, 1.022, 8.294], [4.274, 5.218, 3.956], [6.996, 0.983, 2.401], [8.085, 8.168, 5.255], [5.498, 5.994, 8.609], [5.91, 6.368, 6.14], [2.0, 3.698, 4.556], [9.203, 5.834, 1.772], [9.088, 3.364, 0.998], [9.486, 2.527, 8.916], [1.2, 1.199, 4.33], [0.787, 7.67, 7.264], [8.716, 6.636, 7.338], [1.653, 10.424, 7.687], [6.736, 8.594, 7.805], [3.69, 5.169, 1.072], [4.748, 1.25, 0.393], [5.318, 8.265, 4.816], [4.13, 7.695, 2.318], [3.354, 3.083, 9.831], [0.702, 4.894, 6.893], [9.555, 6.356, 4.382], [1.96, 2.707, 7.207], [4.763, 10.384, 3.188], [6.835, 8.637, 2.384], [6.925, 3.656, 2.664], [1.982, 9.867, 2.81], [6.448, 6.235, 0.688], [3.458, 6.233, 6.612], [9.881, 2.475, 6.381], [3.252, 0.116, 5.63], [2.786, 2.314, 2.204], [10.028, 1.184, 2.033], [1.431, 7.69, 0.972], [6.61, 10.471, 5.454], [3.724, 8.602, 7.647], [1.075, 1.493, 10.176], [4.764, 2.163, 4.097], [2.525, 5.979, 8.925], [6.256, 10.013, 10.044], [0.412, 9.063, 5.086], [8.105, 4.901, 9.571], [2.838, 7.767, 4.693], [8.282, 8.135, 10.066]], "Sn": [[2.607, 4.45, 6.31], [5.841, 3.873, 4.433], [8.236, 7.437, 2.966], [4.45, 9.726, 9.31], [7.896, 6.056, 5.563], [2.138, 7.827, 2.765], [8.091, 9.892, 8.995], [2.145, 8.913, 6.272], [8.285, 1.039, 6.143], [3.117, 0.924, 3.723], [7.369, 6.782, 8.959], [2.699, 4.381, 2.696], [0.048, 10.242, 3.387], [7.299, 4.473, 0.91], [8.514, 2.242, 2.942]]}}, "structure_relaxed_by_dft": {"cubic_cell_side_angstrom": 10.498, "positions_angstrom": {"Al": [[5.295, 8.722, 3.123], [10.264, 5.304, 3.144], [6.536, 0.882, 0.696], [6.061, 0.895, 3.977], [0.782, 6.122, 8.27], [4.401, 6.743, 5.111], [0.243, 3.234, 7.821], [1.246, 10.388, 9.373], [4.945, 2.385, 9.454], [6.526, 8.762, 5.998], [3.925, 6.913, 8.326]], "Ga": [[10.084, 4.896, 0.172], [9.822, 1.729, 0.202], [0.401, 2.71, 4.882], [5.697, 4.74, 7.206], [2.847, 1.573, 0.456], [2.958, 1.163, 7.125], [7.666, 2.814, 8.86], [4.689, 6.706, 0.854], [9.687, 8.287, 6.367], [2.38, 4.602, 10.193], [10.22, 8.074, 0.328]], "O": [[0.691, 4.297, 9.224], [7.405, 1.153, 7.938], [10.313, 6.534, 9.728], [9.756, 8.609, 2.31], [5.95, 3.33, 8.333], [9.109, 9.888, 7.17], [9.119, 0.727, 4.349], [4.332, 7.773, 9.91], [4.474, 3.747, 6.201], [1.45, 5.922, 3.245], [6.993, 5.991, 3.727], [7.223, 2.221, 4.664], [10.279, 9.585, 9.747], [2.765, 10.187, 10.252], [8.268, 0.71, 0.016], [1.186, 4.36, 1.212], [9.837, 3.644, 3.669], [6.617, 2.684, 0.023], [7.196, 4.227, 6.053], [4.382, 1.024, 8.283], [4.268, 5.209, 3.953], [6.989, 0.977, 2.406], [8.066, 8.149, 5.238], [5.493, 5.987, 8.598], [5.909, 6.355, 6.121], [1.998, 3.695, 4.547], [9.174, 5.827, 1.765], [9.061, 3.356, 1.007], [9.478, 2.52, 8.906], [1.206, 1.191, 4.338], [0.793, 7.661, 7.253], [8.709, 6.623, 7.326], [1.65, 10.412, 7.662], [6.726, 8.575, 7.799], [3.692, 5.148, 1.075], [4.739, 1.235, 0.402], [5.312, 8.253, 4.802], [4.12, 7.688, 2.313], [3.354, 3.08, 9.809], [0.694, 4.893, 6.874], [9.547, 6.348, 4.365], [1.95, 2.706, 7.189], [4.76, 10.368, 3.177], [6.822, 8.62, 2.358], [6.895, 3.644, 2.66], [1.985, 9.857, 2.791], [6.449, 6.229, 0.683], [3.465, 6.224, 6.605], [9.848, 2.479, 6.38], [3.258, 0.114, 5.612], [2.781, 2.313, 2.202], [10.026, 1.179, 2.034], [1.427, 7.66, 0.969], [6.603, 10.448, 5.445], [3.727, 8.587, 7.624], [1.084, 1.499, 10.15], [4.748, 2.162, 4.093], [2.52, 5.973, 8.905], [6.248, 9.994, 10.027], [0.411, 9.041, 5.068], [8.096, 4.883, 9.557], [2.835, 7.748, 4.692], [8.264, 8.123, 10.069]], "Sn": [[2.596, 4.454, 6.297], [5.83, 3.862, 4.43], [8.218, 7.422, 2.952], [4.447, 9.705, 9.286], [7.892, 6.04, 5.547], [2.131, 7.817, 2.762], [8.086, 9.877, 8.99], [2.142, 8.901, 6.255], [8.266, 1.043, 6.142], [3.113, 0.923, 3.71], [7.365, 6.77, 8.95], [2.695, 4.371, 2.691], [0.053, 10.225, 3.383], [7.278, 4.462, 0.916], [8.503, 2.238, 2.936]]}}, "run_times": ["melt and quench on the learned potential PET-MAD-S 1.6 (with VASP's single points, to correct its pressure), 6 runs (100 to 103 atoms): 2,256 to 6,152 s each on 16 vCPUs (AMD EPYC, Intel Xeon).", "r²SCAN+rVV10 relaxation in VASP, 6 runs (100 to 103 atoms): 622 to 1,260 s each on 16 vCPUs (AMD EPYC, Intel Xeon).", "r²SCAN response to a field in VASP, 4 runs (100 to 103 atoms): 1,522 to 3,591 s each on 16 vCPUs (AMD EPYC, Intel Xeon).", "r²SCAN+rVV10 force constants in VASP, 4 runs (100 to 103 atoms): 1,262 to 1,665 s each on 16 vCPUs (AMD EPYC, Intel Xeon).", "r²SCAN+rVV10 elastic constants in VASP, 6 runs (100 to 103 atoms): 1,824 to 3,226 s each on 16 vCPUs (AMD EPYC, Intel Xeon).", "HSE06 levels in VASP, 4 runs (100 to 103 atoms): 186 to 293 s each on 16 vCPUs (AMD EPYC, Intel Xeon).", "r²SCAN optical spectrum in VASP, 4 runs (100 to 103 atoms): 1,367 to 2,329 s each on 16 vCPUs (AMD EPYC, Intel Xeon)."]}